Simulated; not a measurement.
{"property": "capture of carriers at a defect's level", "host": "α-Al₂O₃", "formula": "Al2O3", "space_group": "R-3c", "defect": "C on a site of O next to Mg on a site of Al", "symbol": "C_O–Mg_Al", "level": "(0/-1)", "series": ["Capture at the levels of C_O–Mg_Al in α-Al₂O₃", "Capture at the (0/-1) level of C_O in α-Al₂O₃, alone and with a neighbouring defect", "Capture at the (0/-1) level of Mg_Al in α-Al₂O₃, alone and with a neighbouring defect"], "method": "Every value is calculated by DFT, and not measured, in our plane-wave PAW DFT code. Each is under its method's name: the screened hybrid HSE06; DD-r²SCAN, which is r²SCAN with a share of 1/ε∞ = 0.322 of unscreened exact exchange; the middle-range hybrid HISS; or plain r²SCAN, whose gap is too narrow. The cell has 190 sites, on r²SCAN's lattice, with one mean-value k-point and smooth cutoffs centred on 510 eV (HSE06 and HISS) and 540 eV (DD-r²SCAN and r²SCAN). Each charge's start came from a search of many sites, shapes and spins in r²SCAN and HSE06, on an earlier build. HSE06 relaxed those starts. To find two states that a downhill path joins, one charge's structure is then given the other charge and relaxed. Each method relaxed both states at those spins, and followed each along the line through the minima, with closed shells kept unpolarised. Lower electronic states were searched for at both minima's structures, and not at the other points. The points take a looser SCF tolerance than the default, which moved a test's energy by under 0.2 meV. Where the carrier leaves its orbital on the defect, the difference of the two curves is extended as a straight line. Levels have Kumagai and Oba's correction (Phys. Rev. B 89, 195205), and count from that method's own band edges. The ions beyond the cell are added, as a second vibration that a point charge displaces, to the relaxation energies, Huang–Rhys factors, light, barriers and cross-sections. Cross-sections follow Alkauskas, Yan and Van de Walle (Phys. Rev. B 90, 075202), on each method's anharmonic curves. All take HSE06's electron–phonon coupling with the bands within 26 meV of the edge, uncorrected for the cell's charge, and a point charge's Sommerfeld factor at HSE06's harmonic mean mass. That analysis is by our own code. There is no spin–orbit coupling, dispersion term, vibrational entropy or narrowing of the gap by vibrations.", "lab_check": {"result": "This kind missed most of the marks that were set before it was compared with measurements. Only its levels passed. The figures are HSE06's, mostly for Si, Ge and GaN, and no gate oxide or silicon nitride was checked.", "levels": "Passed in HSE06 and DD-r²SCAN, and missed in the other two. 55 of 57 were found, and missed by 0.13 eV on average (10% of the gap), and by up to 0.67. DD-r²SCAN's missed by 0.13, HISS's by 0.18 and r²SCAN's by 0.28. Differences within a host missed by 0.14 eV, which is 90% of their mean size, though those over 0.2 eV had the right sign in 93% of pairs. The only three in oxides (Ga₂O₃ and ZnO) were all about 0.4 eV too shallow (34 to 71% of their depth). HSE06's gaps of GaN and AlN are 8% too narrow, and the other hybrids' 5 to 16% too wide. Oxides' gaps may be further off.", "relaxation_energies": "Missed. 20 were too large by 0.17 eV on average (53% of the measured mean), as an offset and not a factor, and the other hybrids' were larger still. In GaN about 0.07 eV of that comes from how the measured ones are defined. Changes within a host were good to 28%, and those over 0.1 eV had the right sign in 96% of pairs. Ten phonon energies were 37% too low, largely as they leave out the ions beyond the cell.", "light": "Missed. All 16 energies were too low, by 0.45 eV on average (17%; DD-r²SCAN's missed by 12% and HISS's by 11%) and by up to 1.3 in ZnO, though changes over 0.2 eV within a host all had the right sign. Ten widths in GaN were within 11% on average, but their order was unreliable.", "cross_sections": "Missed badly. 30 of 44 got a value. The 16 that release under three times their relaxation energy were off by a median factor of 10, and by up to 10⁵. The other 14 were off by a median factor of about 6,000, and by up to 10¹⁰ or more, nearly all too low, as were all 7 at attractive centres.", "barriers": "Missed. The cross-sections' own had a value for only 11, which missed by 0.02 eV on average, or as much as their size. Of the 16 classical barriers on the curves, 8 were under 0.1 eV, and the rest were 0.12 to 2.3 eV. So a high barrier or a small cross-section here doesn't show that the real capture is slow."}, "known_error": "A random sample, of 69 levels of 25 defects, was repeated in HSE06 in a cell about twice as large, at one k-point. In gaps over 2 eV the levels moved by 0.3% of the gap on average, the relaxation energies by 1.5% of their mean and the barriers by 5% of theirs. In narrower gaps those were 1.3%, 7% and 27%, the last mostly in a few cases. Cross-sections typically moved under twofold, but at worst by over 10⁵ (in Ge). By the later, fuller set of those repeats, about one in nine distances between the minima, and one in seven Huang–Rhys factors, moved by 10% or more. Searching 26 crossings in all coordinates changed their barriers by about 20% of their mean, and lowered 5 by over 0.1 eV. In a small cell, VASP's HSE06 repeated 172 sums of the two relaxation energies to 0.3% of their mean in the wider gaps, and to 0.5% in the narrower. In one more it ended in another electronic state, and was 55% higher. A barrier that rests on an extended curve is rough. Searching 61 defects again, with three times the random moves, found a lower state at 7 of their 183 stable charges (4%).", "definitions": "Q is the mass-weighted distance along the straight line from the higher charge's minimum (x = 0) to the lower's (x = 1). A charge's relaxation energy is its energy at the other's structure above its own minimum. Its phonon energy is from the cell's curvature along Q about that minimum, and its Huang–Rhys factor counts the phonons in its relaxation. A barrier on the curves is the least classical energy at which the two states meet, with the carrier at its band's edge. Tunnelling or a crossing off the line can make a real activation energy far lower, and a repulsive centre's field adds to it. Marcus's is (released − λ)²/4λ, for the mean relaxation energy λ, where the two are within twofold. A capture is inverted if it releases more than the final charge's relaxation energy. Light's energies are vertical ones, between the level and that band's edge. They're given where they lie in the gap and both charges keep the carrier on the defect, and don't show that it glows. A width is at half height, for a Gaussian. It takes one vibration along the line for all those in the cell, and so is narrower than they would give wherever soft and stiff ones both take part. A cross-section is for direct capture by many phonons alone, into one final structure, and is the coefficient over √(3kT/m), with the density-of-states mass. It leaves out capture through excited or hydrogen-like states, other vibrations, Auger capture and light, so a real one can be far larger. The carrier is taken to be in its band, though many oxides trap holes by themselves. A host's atom between the sites, with an empty site beside it, has sometimes just swung aside by about 1 Å, with its bonds whole. A small v is a vacancy.", "notes_with_values_in_HSE06_unless_they_name_another_method": ["Some of these results are doubtful; see the notes after them."], "band_gap_eV": {"HSE06": 8.11, "DD-r²SCAN": 10.15, "HISS": 9.45, "r²SCAN": 7.15}, "level_above_valence_band_eV": {"HSE06": 3.38, "DD-r²SCAN": 4.24, "HISS": 3.9, "r²SCAN": 2.45}, "distance_between_the_minima_u½Å": {"HSE06": 3.73, "DD-r²SCAN": 3.74, "HISS": 3.79, "r²SCAN": 3.59}, "longest_move_of_an_atom_Å": {"HSE06": 0.66, "DD-r²SCAN": 0.67, "HISS": 0.68, "r²SCAN": 0.64}, "part_of_each_relaxation_energy_from_ions_beyond_the_cell_eV": 0.39, "states": [{"charge": 0, "net_spin_μB": 1, "structure_in_HSE06": "One C lies 0.59 Å from a 4-fold site of O, with 1 O at 1.56 Å and 3 Al at 1.95 to 2.05 Å. One Mg lies on a 6-fold site of Al, with 5 O at 1.93 to 2.17 Å and 1 C at 2.45 Å. Those two atoms are 2.45 Å apart. Of the host's other atoms, these have drawn apart: Al–O from 1.97 to 2.76 Å.", "relaxation_energy_eV": {"HSE06": 1.73, "DD-r²SCAN": 1.73, "HISS": 1.84, "r²SCAN": 1.42}, "phonon_energy_meV": {"HSE06": 76, "DD-r²SCAN": 77, "HISS": 81, "r²SCAN": 65}, "Huang_Rhys_factor": {"HSE06": 21.0, "DD-r²SCAN": 21.0, "HISS": 22.0, "r²SCAN": 19.0}}, {"charge": -1, "net_spin_μB": 2, "structure_in_HSE06": "One C lies on a 4-fold site of O, with 3 Al at 1.90 to 2.07 Å and 1 Mg at 2.20 Å. One Mg lies on a 6-fold site of Al, with 5 O at 1.93 to 2.17 Å and 1 C at 2.20 Å. Those two atoms are 2.20 Å apart.", "relaxation_energy_eV": {"HSE06": 4.86, "DD-r²SCAN": 5.28, "HISS": 5.4, "r²SCAN": 4.64}, "phonon_energy_meV": {"HSE06": 57, "DD-r²SCAN": 58, "HISS": 58, "r²SCAN": 57}, "Huang_Rhys_factor": {"HSE06": 82.0, "DD-r²SCAN": 87.0, "HISS": 89.0, "r²SCAN": 78.0}}], "electron_capture": {"reaction": "C_O–Mg_Al(0) + e⁻ → C_O–Mg_Al(-1)", "centre": "neutral", "energy_released_eV": {"HSE06": 4.74, "DD-r²SCAN": 5.91, "HISS": 5.55, "r²SCAN": 4.7}, "barrier_rests_on_an_extended_curve_in": "HSE06, DD-r²SCAN and HISS", "barrier_on_the_curves_eV": {"HSE06": 0.01, "DD-r²SCAN": 0.02, "HISS": 0.0, "r²SCAN": 0.0}, "emitted_light_eV": {"DD-r²SCAN": 0.63, "HISS": 0.15, "r²SCAN": 0.06}, "absorbed_light_that_frees_the_carrier_eV": {"HSE06": 6.47, "DD-r²SCAN": 7.64, "HISS": 7.39, "r²SCAN": 6.12}, "direct_multiphonon_cross_section_at_300_K_cm²": {"HSE06": 1.7e-15, "DD-r²SCAN": 1.1e-15, "HISS": 1.9e-15, "r²SCAN": 1.9e-15}, "its_range_among_the_hybrids_in_decades": 0.2, "in_HSE06": {"coupling_eV_per_u½Å": 0.015, "coupling_taken_at": "C_O–Mg_Al(-1)", "Sommerfeld_factor_at_300_K": 1.0, "coefficient_at_300_K_cm³_per_s": 3.3e-08, "cross_section_cm²": {"150 K": 2.6e-15, "450 K": 1.3e-15}, "its_activation_energy_near_300_K_eV": -0.02}}, "hole_capture": {"reaction": "C_O–Mg_Al(-1) + h⁺ → C_O–Mg_Al(0)", "centre": "attractive", "energy_released_eV": {"HSE06": 3.38, "DD-r²SCAN": 4.24, "HISS": 3.9, "r²SCAN": 2.45}, "barrier_on_the_curves_eV": {"HSE06": "not found, as the level stops moving", "DD-r²SCAN": "not found, as the level stops moving", "HISS": "not found, as the level stops moving", "r²SCAN": "not found, as the level stops moving"}, "emitted_light_eV": {"HSE06": 1.64, "DD-r²SCAN": 2.5, "HISS": 2.05, "r²SCAN": 1.03}, "absorbed_light_that_frees_the_carrier_eV": {"DD-r²SCAN": 9.52, "HISS": 9.3, "r²SCAN": 7.09}, "no_cross_section": "The curves give none."}, "agreement_between_methods": {"the_level_lies": {"in the gap's lower half": "HSE06, DD-r²SCAN, HISS and r²SCAN"}, "the_electron's_capture_is": {"not inverted": "HSE06", "inverted": "DD-r²SCAN, HISS and r²SCAN"}, "the_hole's_capture_is": {"inverted": "HSE06, DD-r²SCAN, HISS and r²SCAN"}, "range_of_λ_among_the_hybrids_as_percent_of_its_mean": 9}, "atoms_in_HSE06": {"orbital_that_takes_the_carrier": "By Löwdin's projections at x = 0.5 and one k-point, which can make like atoms differ, it has 67% on C1 (mostly p) and 16% on O1 (mostly p), and 1% on the half of the atoms that is furthest from the defect.", "bonds_and_near_distances_that_change_most_Å_from_0_to_-1": ["C1–O1 1.562 → 2.694", "Al4–O1 2.765 → 1.962", "C1–Mg1 2.447 → 2.196", "Al3–C1 2.051 → 1.933", "Al2–O6 1.812 → 1.917", "Al4–O7 1.768 → 1.861"], "columns": "atom | place at x = 0, in Å from the defect's middle | move to x = 1, in Å | moments at x = 0 and 1, in μB | Bader charges likewise", "nearest_atoms": ["C1 | -0.54 0.60 0.92 | 0.26 0.20 -0.38 | 0.57 1.21 | -1.13 -1.66", "Mg1 | 0.54 -0.60 -0.92 | 0.00 0.01 -0.03 | 0.04 0.08 | 1.74 1.74", "O1 | -0.99 -0.24 2.16 | -0.07 -0.42 0.51 | 0.05 0.04 | -1.43 -1.72", "O2 | 1.35 -2.16 -1.72 | 0.00 0.00 0.00 | 0.00 0.00 | -1.72 -1.72", "Al1 | -1.95 0.80 -0.41 | 0.04 -0.01 -0.04 | 0.03 0.08 | 2.56 2.55", "O3 | -1.22 -0.43 -1.73 | -0.01 -0.01 -0.05 | 0.01 0.01 | -1.72 -1.72", "O4 | 1.54 0.90 -1.67 | 0.02 0.01 -0.03 | 0.00 0.02 | -1.72 -1.72", "Al2 | 0.83 -0.56 1.80 | -0.19 0.01 0.02 | 0.05 0.11 | 2.57 2.57", "Al3 | 0.61 2.22 1.42 | 0.04 0.03 0.00 | 0.05 0.11 | 2.56 2.55", "O5 | -0.12 -1.88 0.54 | -0.04 0.03 0.01 | 0.06 0.06 | -1.69 -1.70", "O6 | 2.14 -0.56 0.54 | -0.05 0.02 0.02 | 0.01 0.03 | -1.73 -1.72", "Al4 | -1.86 -2.04 4.07 | 0.07 0.11 -0.09 | 0.00 0.00 | 2.58 2.59", "O7 | -2.75 -3.36 4.84 | 0.03 0.06 -0.02 | 0.00 0.00 | -1.73 -1.73"]}, "curves_in_HSE06": {"columns": "x | Q in u½Å | the cell's energy in eV above its own minimum, of C_O–Mg_Al(0) | of C_O–Mg_Al(-1). Brackets mark a point that the curve leaves out, as one charge's electrons are changing their state there or before it, and a dash one that wasn't obtained.", "points": ["-0.36 | -1.35 | 2.689 | –", "-0.29 | -1.10 | 1.461 | –", "-0.21 | -0.80 | 0.614 | –", "-0.18 | -0.68 | 0.403 | (5.389)", "0.00 | 0.00 | 0.000 | (4.470)", "0.17 | 0.62 | 0.145 | 3.218", "0.33 | 1.24 | 0.408 | 2.033", "0.50 | 1.87 | 0.670 | 1.139", "0.67 | 2.49 | 0.895 | 0.516", "0.83 | 3.11 | 1.101 | 0.135", "1.00 | 3.73 | 1.340 | 0.000", "1.17 | 4.38 | 1.752 | 0.172", "1.32 | 4.91 | 2.352 | 0.643", "1.45 | 5.40 | 3.242 | 1.456", "1.57 | 5.85 | 4.501 | 2.670"]}, "host_crystal": {"primitive_cell_Å": ["-4.7596 0.0000 0.0000", "2.3798 -4.1219 0.0000", "-2.3798 1.3740 4.3321"], "supercell_matrix": [[-2, -3, -1], [0, 2, -1], [3, 0, -1]], "nearest_image_Å": 12.7, "means_over_directions_in_r²SCAN": {"optical_permittivity": 3.1, "static_permittivity": 10.1, "mean_longitudinal_optical_phonon_meV": 108}, "masses_of_one_band_and_valley_in_HSE06": {"electron": {"density_of_states": 0.38, "harmonic_mean": 0.38}, "hole": {"density_of_states": 2.1, "harmonic_mean": 0.9}}}, "notes_on_the_results": {"notes_with_values_in_HSE06_unless_they_name_another_method": ["At the other charge's structure C_O–Mg_Al(-1) has a lower electronic state than the one whose values are given: by 2.47 eV in HSE06 (net spin 0 μB), 2.73 eV in HISS (net spin 0 μB) and 2.10 eV in r²SCAN (net spin 0 μB).", "In HSE06, DD-r²SCAN, HISS and r²SCAN the level stops moving along the line before it reaches the valence band. An excited state, which an extended curve may follow, or other motions could still take it there, so this doesn't show that holes are captured slowly.", "In HSE06, DD-r²SCAN and HISS the carrier changes its orbital on the defect between the minima. The curves keep to one orbital, so barriers beyond that change are less sure.", "In HSE06, DD-r²SCAN, HISS and r²SCAN an atom moves by over 0.6 Å, so one straight vibration describes the change only roughly."]}, "run_times": ["HSE06 relaxation and search for lower electronic states in our DFT code, 3 runs (190 atoms): 20 to 29 s each on one H100.", "HSE06 in our DFT code: both charges' relaxations, the points of both curves, and the searches for lower electronic states (190 atoms): 228 s on one H100.", "HSE06 relaxation of the perfect supercell, and band edges in the primitive cell, in our DFT code (190 atoms): 22 s on one H200.", "HSE06 electron–phonon couplings with the band edges in our DFT code (190 atoms): 134 s on one H100.", "DD-r²SCAN in our DFT code: both charges' relaxations, the points of both curves, and the searches for lower electronic states (190 atoms): 314 s on one H100.", "DD-r²SCAN relaxation of the perfect supercell, and band edges in the primitive cell, in our DFT code (190 atoms): 14 s on one H200.", "HISS in our DFT code: both charges' relaxations, the points of both curves, and the searches for lower electronic states (190 atoms): 373 s on one H100.", "HISS relaxation of the perfect supercell, and band edges in the primitive cell, in our DFT code (190 atoms): 28 s on one H200.", "r²SCAN in our DFT code: both charges' relaxations, the points of both curves, and the searches for lower electronic states (190 atoms): 857 s on 32 vCPUs (Intel Xeon 6975P-C).", "r²SCAN relaxation of the perfect supercell, and band edges in the primitive cell, in our DFT code (190 atoms): 12 s on 32 vCPUs (AMD EPYC)."]}